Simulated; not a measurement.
{"material": "amorphous SiO₂/largely crystalline HfO₂ with an oxide layer of 50% B and 50% In", "family": "dipole layers between amorphous silica and largely crystalline hafnia", "design": {"dopant": "B", "codopant": "In", "share": 50}, "added_cations_1e14_per_cm2": {"B": 3.63, "In": 3.63}, "method": "Learned potentials made this structure. NEP89 quenched the two films, and PET-MAD relaxed them, and then, with every mass set to 25 u, melted the middle of the stack at 5000 K, held it at 3200 K for 4.5 ps, cooled it to 1400 K in 9 ps and then to 100 K, and relaxed it. r²SCAN at 500 eV (PAW, Γ point, dipole correction) then relaxed it for up to 12 steps, towards 0.12 eV/Å. Atoms tagged 0 stayed where the potentials put them, and those tagged 2 moved as one body. The undoped stacks' and crystalline oxides' values were calculated beforehand in the DFT code, with the same PAW files. A threshold shift is the vacuum step of a blank, which is the same stack with a layer of HfO₂, less this stack's.", "check_against_measurements": "This method missed its check: for six elements, differences between mean shifts were 0.32 V off, where 0.25 was allowed and predicting no change gives 0.44. That supports a large change's direction, and not its size. The other quantities are unchecked. No measured shift was compared for B. No measured shift was compared for In.", "limits": "There is no silicon channel, gate metal or fixed charge, and the layer was put at the interface by hand. The potentials have no explicit long-range electrostatics. PET-MAD's energies favour large dipoles more than r²SCAN's do, so it probably exaggerates differences between layers. The slab's free faces can set its gap. The melt's height is fixed by an assumed volume for each oxide, which the added thickness mostly repeats.", "note": "This is one small glass. Its step scatters from glass to glass by 0.6 to 1.2 V, depending on the layer, so only the mean of many is a prediction. A state's shares are as the DFT code divides it among the atoms, and another division would give other shares.", "zero_of_the_shifts": "The blank only adds HfO₂ to HfO₂, which should shift nothing, yet its vacuum step lies 0.26 ± 0.05 V from that of the stack with no layer, for an unknown cause. So the zero of these shifts is unsure by about that much, and those from the blank were mostly more negative than the measured ones. This layer's mean shift is negative from the blank and positive from the stack with no layer, so the calculation doesn't show which way it moves a threshold.", "threshold_shift_of_all_cells_V": {"mean": -0.071, "standard_error": 0.074, "cells": 126, "mean_from_the_stack_with_no_layer": 0.189}, "r2SCAN": {"vacuum_step_hafnia_less_silica_eV": -2.177, "slab_gap_eV": 3.324, "highest_filled_state_shares": {"O": 0.95, "Si": 0.01, "Hf": 0.01, "In": 0.01, "B": 0.03}, "lowest_empty_state_shares": {"O": 0.46, "Si": 0.0, "Hf": 0.11, "In": 0.42, "B": 0.01}, "threshold_shift_V": 0.281, "largest_force_left_eV_per_angstrom": 0.104, "dopants": {"B": {"effective_coordination_number": 2.95, "oxygen_bond_angstrom": 1.376, "share_of_its_oxygens_on_Si": 0.18, "share_of_its_oxygens_on_Hf": 0.55}, "In": {"effective_coordination_number": 4.98, "oxygen_bond_angstrom": 2.132, "share_of_its_oxygens_on_Si": 0.32, "share_of_its_oxygens_on_Hf": 0.63}}, "Si_O_Si_bridges": 44, "oxygens_on_one_Si": 8, "O_O_bonds": 0}, "structure_from_the_learned_potentials": {"cell_angstrom": [10.5, 10.5, 29.0], "elements": "O O O O Si Si O Si Si Si Si O O Si O O O O Si O O O Si O O O Si Si O Si Si Si Si O O O O Si O O O Si O Si O O O O Si O O O O O O Si Si O Si O O O O O Si O O O O Si O O Hf O O O O O O O O O O O O O O Hf O Hf O Hf O O Hf O O O O O Hf Hf O Hf O O O O O Hf O Hf Hf Hf O Hf O Hf O Hf O O O O O O Hf Hf Hf O Hf O O O Hf Hf Hf O O O O Hf Hf O In In B B O O B O O O B O O O O O O O In In", "tags": "11100110101111110100100100100100010101110111101110000011010011101010010111211112112221122211221212112121222222211222121212121112221211212112111211111111111111111111", "positions_angstrom": [[1.443, 3.672, 11.045], [0.396, 6.287, 13.546], [3.08, 4.716, 12.809], [1.158, 9.436, 7.404], [10.282, 9.322, 8.21], [7.885, 5.054, 11.564], [3.808, 10.261, 12.799], [3.871, 9.848, 6.718], [2.001, 3.506, 12.574], [7.702, 5.45, 6.669], [4.005, 0.146, 9.603], [4.199, 6.516, 11.08], [1.088, 6.242, 10.867], [0.025, 6.694, 12.027], [5.616, 8.284, 12.674], [6.412, 3.176, 14.982], [6.388, 6.367, 6.47], [1.037, 0.05, 12.25], [8.786, 3.986, 9.062], [4.925, 8.612, 6.548], [10.287, 4.528, 9.226], [4.45, 1.598, 9.039], [5.206, 7.167, 7.231], [8.958, 10.455, 11.786], [5.641, 7.363, 8.796], [8.546, 9.056, 5.63], [5.89, 7.389, 13.98], [4.771, 2.083, 7.526], [7.656, 3.997, 5.935], [1.153, 4.862, 9.998], [1.164, 9.407, 5.792], [3.706, 4.853, 8.126], [9.131, 0.048, 6.033], [4.912, 4.885, 9.219], [3.899, 6.18, 7.19], [9.027, 3.076, 15.047], [9.299, 10.493, 7.662], [7.721, 3.245, 14.05], [6.553, 0.05, 12.901], [5.104, 5.976, 13.646], [9.624, 7.906, 7.749], [10.368, 9.753, 11.422], [2.957, 7.421, 13.18], [8.108, 0.548, 13.045], [5.149, 9.986, 10.592], [0.422, 7.996, 5.384], [2.711, 0.405, 10.495], [6.669, 5.924, 10.946], [5.396, 6.228, 10.011], [3.931, 3.467, 7.294], [6.352, 2.299, 7.394], [4.395, 0.877, 6.483], [0.125, 0.099, 5.326], [2.744, 9.601, 5.533], [8.936, 0.332, 14.445], [2.568, 0.582, 12.092], [9.46, 7.758, 6.114], [10.417, 8.29, 12.076], [7.792, 2.586, 6.74], [8.871, 6.288, 5.893], [7.705, 4.595, 13.108], [7.895, 2.136, 12.893], [8.132, 3.802, 10.527], [8.246, 1.367, 5.751], [5.281, 9.809, 12.231], [8.867, 2.793, 7.951], [2.793, 2.094, 12.565], [2.251, 5.004, 8.825], [7.91, 5.144, 8.275], [3.776, 6.167, 12.62], [3.472, 9.816, 8.306], [10.493, 9.559, 9.802], [1.811, 2.812, 18.131], [5.222, 8.036, 15.33], [1.442, 9.54, 23.671], [5.635, 7.76, 17.653], [0.298, 2.363, 19.436], [8.27, 4.168, 18.116], [5.754, 6.107, 19.644], [6.684, 6.042, 23.674], [3.044, 9.558, 20.006], [0.013, 0.337, 17.434], [1.756, 7.79, 21.854], [9.499, 9.545, 23.621], [9.496, 6.049, 23.628], [0.631, 2.984, 16.563], [8.199, 7.774, 18.066], [5.536, 0.792, 23.242], [4.286, 4.299, 21.661], [8.128, 6.045, 22.152], [5.483, 9.665, 19.492], [4.457, 7.841, 19.544], [4.286, 0.792, 21.656], [7.012, 4.294, 21.858], [7.176, 5.951, 18.186], [7.011, 0.793, 21.858], [3.186, 6.085, 19.958], [4.242, 6.052, 23.619], [8.668, 6.019, 19.926], [0.633, 7.567, 18.353], [5.54, 4.294, 23.246], [4.23, 0.849, 19.511], [7.01, 7.794, 21.86], [4.474, 4.343, 19.561], [1.759, 0.792, 21.854], [9.538, 0.794, 21.668], [9.498, 2.543, 23.623], [6.685, 9.544, 23.674], [1.757, 4.296, 21.848], [2.874, 9.541, 22.138], [4.243, 9.545, 23.611], [9.562, 0.719, 19.352], [1.676, 9.477, 18.253], [0.294, 0.792, 23.249], [9.538, 4.296, 21.669], [5.536, 7.793, 23.246], [1.566, 0.763, 14.997], [0.294, 4.292, 23.25], [6.818, 5.885, 16.164], [0.292, 7.791, 23.252], [5.239, 1.252, 17.539], [1.44, 6.038, 23.672], [8.333, 9.559, 19.981], [1.441, 2.546, 23.665], [5.613, 2.484, 19.814], [3.109, 2.65, 20.002], [6.917, 2.54, 18.346], [2.877, 6.043, 22.14], [8.126, 9.544, 22.15], [4.244, 2.544, 23.61], [9.656, 4.119, 19.578], [6.685, 2.543, 23.67], [3.814, 2.648, 16.157], [3.758, 0.248, 15.941], [8.128, 2.543, 22.148], [9.582, 7.917, 19.553], [2.875, 2.545, 22.136], [2.587, 0.871, 18.234], [8.312, 2.441, 19.98], [9.539, 7.79, 21.668], [7.948, 0.806, 17.944], [2.139, 6.14, 17.899], [10.283, 1.351, 15.609], [4.286, 7.792, 21.658], [1.679, 7.499, 14.709], [6.986, 9.477, 18.119], [5.004, 7.314, 16.473], [2.465, 10.434, 15.567], [5.78, 4.223, 17.904], [1.48, 5.944, 16.052], [4.278, 1.425, 16.478], [7.471, 7.156, 14.278], [3.092, 7.975, 18.086], [3.148, 4.327, 18.034], [7.869, 6.354, 15.348], [0.325, 9.656, 19.737], [4.155, 6.22, 16.531], [9.113, 6.075, 15.713], [0.772, 4.808, 18.726], [0.874, 3.438, 13.695], [9.138, 6.048, 11.549], [1.977, 9.163, 15.982], [5.014, 4.389, 15.833], [0.021, 4.68, 15.097]]}, "structure_after_r2SCAN": {"cell_angstrom": [10.5, 10.5, 29.0], "elements": "O O O O Si Si O Si Si Si Si O O Si O O O O Si O O O Si O O O Si Si O Si Si Si Si O O O O Si O O O Si O Si O O O O Si O O O O O O Si Si O Si O O O O O Si O O O O Si O O Hf O O O O O O O O O O O O O O Hf O Hf O Hf O O Hf O O O O O Hf Hf O Hf O O O O O Hf O Hf Hf Hf O Hf O Hf O Hf O O O O O O Hf Hf Hf O Hf O O O Hf Hf Hf O O O O Hf Hf O In In B B O O B O O O B O O O O O O O In In", "tags": "11100110101111110100100100100100010101110111101110000011010011101010010111211112112221122211221212112121222222211222121212121112221211212112111211111111111111111111", "positions_angstrom": [[1.367, 3.859, 11.072], [0.382, 6.261, 13.292], [2.966, 4.736, 12.925], [1.158, 9.436, 7.404], [10.282, 9.322, 8.21], [7.788, 5.054, 11.509], [3.747, 10.299, 12.713], [3.871, 9.848, 6.718], [1.91, 3.526, 12.558], [7.702, 5.45, 6.669], [3.954, 0.177, 9.571], [4.049, 6.386, 10.976], [0.952, 6.421, 10.656], [-0.104, 6.767, 11.847], [5.455, 8.231, 12.317], [6.435, 3.382, 15.21], [6.388, 6.367, 6.47], [0.97, 0.055, 12.193], [8.786, 3.986, 9.062], [4.925, 8.612, 6.548], [10.275, 4.53, 9.187], [4.45, 1.598, 9.039], [5.206, 7.167, 7.231], [8.874, 10.62, 11.685], [5.641, 7.363, 8.796], [8.546, 9.056, 5.63], [5.829, 7.47, 13.674], [4.771, 2.083, 7.526], [7.656, 3.997, 5.935], [1.109, 4.965, 9.939], [1.164, 9.407, 5.792], [3.706, 4.853, 8.126], [9.131, 0.048, 6.033], [4.937, 4.858, 9.179], [3.899, 6.18, 7.19], [8.942, 3.214, 14.864], [9.299, 10.493, 7.662], [7.555, 3.319, 14.037], [6.506, -0.109, 12.9], [5.01, 6.021, 13.523], [9.624, 7.906, 7.749], [10.255, 9.819, 11.384], [2.861, 7.474, 13.007], [7.978, 0.596, 12.972], [5.128, 10.071, 10.521], [0.422, 7.996, 5.384], [2.635, 0.425, 10.429], [6.569, 5.929, 10.947], [5.334, 6.218, 9.974], [3.931, 3.467, 7.294], [6.352, 2.299, 7.394], [4.395, 0.877, 6.483], [0.125, 0.099, 5.326], [2.744, 9.601, 5.533], [8.919, 0.457, 14.292], [2.494, 0.613, 12.018], [9.46, 7.758, 6.114], [10.214, 8.354, 12.074], [7.792, 2.586, 6.74], [8.871, 6.288, 5.893], [7.537, 4.626, 13.053], [7.503, 2.145, 12.931], [8.094, 3.787, 10.515], [8.246, 1.367, 5.751], [5.202, 9.816, 12.122], [8.867, 2.793, 7.951], [2.729, 2.146, 12.421], [2.251, 5.004, 8.825], [7.91, 5.144, 8.275], [3.637, 6.173, 12.531], [3.472, 9.816, 8.306], [10.458, 9.56, 9.8], [1.643, 3.132, 17.871], [5.183, 8.282, 14.93], [1.244, 9.909, 23.238], [5.472, 8.139, 17.256], [0.101, 2.706, 19.119], [8.131, 4.552, 17.648], [5.585, 6.485, 19.253], [6.487, 6.41, 23.241], [2.875, 9.927, 19.599], [-0.057, 0.679, 17.072], [1.559, 8.158, 21.422], [9.302, 9.914, 23.189], [9.298, 6.418, 23.196], [0.534, 3.276, 16.278], [8.036, 8.152, 17.625], [5.339, 1.161, 22.81], [4.089, 4.668, 21.228], [7.931, 6.414, 21.719], [5.333, 10.028, 19.07], [4.308, 8.208, 19.136], [4.089, 1.161, 21.224], [6.815, 4.663, 21.426], [7.022, 6.32, 17.786], [6.814, 1.162, 21.425], [3.016, 6.418, 19.545], [4.045, 6.421, 23.187], [8.476, 6.383, 19.495], [0.47, 7.911, 17.976], [5.343, 4.662, 22.813], [4.123, 1.21, 19.078], [6.813, 8.162, 21.428], [4.336, 4.691, 19.137], [1.562, 1.161, 21.421], [9.341, 1.162, 21.235], [9.301, 2.912, 23.19], [6.488, 9.912, 23.241], [1.56, 4.665, 21.416], [2.677, 9.91, 21.705], [4.046, 9.913, 23.178], [9.365, 1.081, 18.934], [1.518, 9.826, 17.899], [0.096, 1.16, 22.816], [9.34, 4.665, 21.236], [5.339, 8.162, 22.814], [1.585, 0.963, 14.621], [0.097, 4.661, 22.817], [6.73, 6.212, 15.773], [0.094, 8.159, 22.82], [5.12, 1.562, 17.086], [1.243, 6.407, 23.24], [8.133, 9.929, 19.549], [1.244, 2.914, 23.233], [5.462, 2.846, 19.259], [2.957, 3.005, 19.615], [6.763, 2.929, 17.707], [2.68, 6.412, 21.708], [7.929, 9.912, 21.718], [4.046, 2.913, 23.178], [9.451, 4.465, 19.158], [6.488, 2.912, 23.237], [3.728, 2.857, 15.568], [3.701, 0.422, 15.607], [7.931, 2.912, 21.716], [9.394, 8.288, 19.122], [2.678, 2.914, 21.703], [2.482, 1.225, 17.831], [8.106, 2.811, 19.502], [9.342, 8.159, 21.235], [7.815, 1.162, 17.473], [1.983, 6.466, 17.578], [10.326, 1.635, 15.208], [4.088, 8.161, 21.226], [1.465, 7.708, 14.412], [6.806, 9.862, 17.632], [4.854, 7.646, 16.096], [2.425, 10.603, 15.208], [5.609, 4.659, 17.498], [1.341, 6.16, 15.758], [4.176, 1.673, 16.018], [7.433, 7.314, 13.842], [2.926, 8.31, 17.728], [3.011, 4.615, 17.606], [7.815, 6.599, 14.978], [0.131, 10.008, 19.348], [4.006, 6.572, 16.183], [9.055, 6.354, 15.372], [0.632, 5.128, 18.416], [0.715, 3.352, 13.616], [9.036, 6.045, 11.439], [1.871, 9.37, 15.622], [4.766, 4.682, 15.461], [-0.104, 4.856, 14.881]]}, "run_times": ["melt and quench of 2 cells with the learned potential PET-MAD, 64 runs (164 atoms): 2,041 to 6,182 s each on 4 vCPUs (AMD EPYC, Intel Xeon).", "r²SCAN relaxation, 128 runs (164 atoms): 115 to 1,090 s each on 16 vCPUs (AMD EPYC, Intel Xeon).", "HSE06 single point, 4 runs (164 atoms): 442 to 849 s each on 16 vCPUs (AMD EPYC, Intel Xeon)."]}